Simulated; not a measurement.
{"formula": "Sr2Mg5Zn4", "space_group": "C2/m", "property": "plasma frequency and Fermi velocity", "method": {"name": "r²SCAN", "program": "The DFT code and BoltzTraP2 26.3.1", "known_error": "In our tests on 28 metals, its plasma frequencies missed the measured ones by 13% in the median and were mostly too high, most of all in the magnets Fe and FeSn, at 1.7 and 2.6 times the measured."}, "notes": ["BoltzTraP2 interpolated the bands from 4480 irreducible k-points. The sums over the Fermi surface are at 300 K, without spin–orbit coupling. The plasma frequency is Drude's, unscreened. All electrons are taken to have one mean free path λ, which isn't calculated. Correlations that make electrons heavier are left out."], "structure": {"cell": {"a": 13.542, "b": 6.194, "c": 8.6, "beta": 130.29}, "sites": [["Sr", "4i", 0.2857, 0, 0.7293], ["Mg", "2a", 0, 0, 0], ["Mg", "8j", 0.0414, 0.2526, 0.7242], ["Zn", "4i", 0.2243, 0, 0.0497], ["Zn", "4i", 0.3449, 0, 0.4143]], "relaxed_in": "r²SCAN", "starting_structure": "a calculated one from the Alexandria database"}, "values": {"plasma_frequency_eV": 4.27, "rms_fermi_velocity_1e5_m_per_s": 5.68, "resistivity_times_mean_free_path_1e-16_ohm_m2": 16.5, "lowest_plasma_frequency_eV": 3.92, "highest_plasma_frequency_eV": 4.87, "resistivity_times_mean_free_path_along_best_axis_1e-16_ohm_m2": 12.9, "resistivity_times_mean_free_path_along_worst_axis_1e-16_ohm_m2": 19.3}, "ground_state": {"method": "r²SCAN", "program": "dft", "energy_above_hull_meV_per_atom": 65, "magnetic_order": "none"}, "notes_on_the_results": {"notes": ["The plasma frequency is 4.87 eV at 7° from the normal to the ab plane, 3.95 at 7° from a and 3.92 along b, with a root mean square of 4.27. On their own k-mesh, these sums have 0.54 states per eV and atom at the Fermi level.", "The resistivity times λ is 12.9 × 10⁻¹⁶ Ω m² at 4° from the normal to the ab plane, 19.2 along b and 19.3 at 4° from a, with a harmonic mean of 16.5."]}, "run_times": {"this_property": ["r²SCAN single point with band energies, 10 runs (11 atoms, 180 k-points): from 10 s (bands at 82 k-points) to 60 s (bands at 2,240 k-points) on 16 vCPUs (AMD EPYC), summing to 5.2 min.", "BoltzTraP2, band interpolation and Boltzmann transport, 4 runs (11 atoms, 7 bands): from 3 s (82 irreducible k-points) to 13 s (1,614 irreducible k-points) on 4 vCPUs (Intel Xeon), summing to 26 s.", "BoltzTraP2, band interpolation and Boltzmann transport (11 atoms, 7 bands, 4,480 irreducible k-points): 62 s on 32 vCPUs (AMD EPYC).", "Together these used 2.0 vCPU-hours."]}}